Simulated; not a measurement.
{"formula": "WPt12Sn3", "space_group": "P4/mmm", "property": "relaxed structure and formation energy", "method": {"name": "r²SCAN", "program": "dft", "known_error": "On alloys and other crystals with few anions or none in our tests, it missed measured formation enthalpies by 0.05 eV per atom and volumes by 1.5% on average. Its competing phases and elements may have used any of our builds. Put on one zero, their energies agreed within 0.13 meV per atom in nine of ten, but about one magnetic run in fifty ended in another state."}, "notes": ["A learned potential took the relaxation's first steps, and DFT finished it. No distortion of lower symmetry was looked for, except any that an order of spins or orbitals brings, so the crystal may be unstable against one.", "The hull is built from a list of measured and predicted phases of these elements, in the same method. Most of those were relaxed by a learned potential and then loosely by DFT, which in a few left the potential's cell as it was.", "In our tests the cohesive energies of 22 transition metals missed by 0.4 eV per atom on average, and a compound carries its elements' errors in proportion.", "The states at the Fermi level are averaged over about 0.1 eV.", "A label such as Pt1 counts that element's sites, in the structure's order.", "The formation energy is relative to bcc W, fcc Pt and grey Sn.", "Our list of phases has no other structure of this formula, so none was compared.", "r²SCAN puts grey tin, the reference for Sn, about 0.1 eV per atom too far below white tin, the metal (against the real difference in Mehl et al., arXiv:2010.07168). So a metal's formation energy can be about 0.1 eV too high for each Sn atom, as our fit to measured intermetallics also finds, with a wide scatter. That changes its energy above the hull only where elemental Sn is a competing phase.", "The calculation leaves out spin–orbit coupling, which is strong on W, and can change or remove the moments, and with them the order and any gap.", "r²SCAN can give a metal moments that are too large, or that the real one lacks, and can choose the wrong order."], "caution": "Some of these results are doubtful; see the notes after them.", "values": {"formation_energy_eV_per_atom": -0.32, "energy_above_hull_meV_per_atom": 50, "cohesive_energy_eV_per_atom": 5.69, "band_gap_eV": 0.0, "states_at_fermi_level_per_eV_per_atom": 0.39, "unenhanced_sommerfeld_coefficient_mJ_per_K2_per_mol_of_atoms": 0.93, "density_g_per_cm3": 18.57, "volume_Å3_per_atom": 16.1, "magnetic_order": "ferromagnetic", "kind_of_order_is_decided_in_this_method": false, "net_moment_μB_per_formula_unit": 0.99, "dimensions_of_bonding": 3, "is_polar": false, "nearest_neighbours_Å": {"Pt–Pt": 2.75, "W–Pt": 2.75, "Pt–Sn": 2.81}, "neighbours": {"W": "12 Pt (8 at 2.75 and 4 at 2.83 Å) [cuboctahedron]", "Pt1": "8 Pt at 2.75 Å and 4 W at 2.83 Å [cuboctahedron]", "Pt2, Pt3 and Pt5": "4 Sn at 2.81 to 2.86 Å and 8 Pt at 2.83 to 2.88 Å [cuboctahedron]", "Pt4": "2 W at 2.75 Å, 8 Pt (2 at 2.75, 4 at 2.83 and 2 at 2.87 Å) and 2 Sn at 2.94 Å [cuboctahedron]", "Sn1 and Sn2": "12 Pt at 2.81 to 2.94 Å [cuboctahedron]"}, "shortest_distances_of_other_pairs_Å": {"W–W": 4.0, "Sn–Sn": 4.0}, "lowest_mixture_of_other_formulas": [{"formula": "Pt3Sn", "space_group": "Pm-3m", "share_of_atoms": 0.75, "formation_energy_eV_per_atom": -0.393, "structure_is_from": "the Materials Project"}, {"formula": "WPt4", "space_group": "I4/m", "share_of_atoms": 0.156, "formation_energy_eV_per_atom": -0.276, "structure_is_by_analogy": true}, {"formula": "WPt2", "space_group": "Immm", "share_of_atoms": 0.094, "formation_energy_eV_per_atom": -0.348, "structure_is_from": "the Materials Project"}], "energy_above_that_mixture_meV_per_atom": 50}, "structure": {"cell": {"a": 3.996, "c": 16.133}, "sites": [["W", "1a", 0, 0, 0], ["Pt", "1c", 0.5, 0.5, 0], ["Pt", "1d", 0.5, 0.5, 0.5], ["Pt", "2h", 0.5, 0.5, 0.2449], ["Pt", "4i", 0, 0.5, 0.1173], ["Pt", "4i", 0, 0.5, 0.3735], ["Sn", "1b", 0, 0, 0.5], ["Sn", "2g", 0, 0, 0.251]], "relaxed_in": "r²SCAN", "before_relaxation": {"source": "a calculated one from the Alexandria database", "space_group": "P4/mmm", "cell": {"a": 4.025, "c": 16.288}, "sites": [["W", "1a", 0, 0, 0], ["Pt", "1c", 0.5, 0.5, 0], ["Pt", "1d", 0.5, 0.5, 0.5], ["Pt", "2h", 0.5, 0.5, 0.2444], ["Pt", "4i", 0, 0.5, 0.1168], ["Pt", "4i", 0, 0.5, 0.3735], ["Sn", "1b", 0, 0, 0.5], ["Sn", "2g", 0, 0, 0.251]]}}, "notes_on_the_results": {"notes": ["The magnetic order is undecided, since the lowest states are too close to rank with confidence.", "Its bands and formation energy have no values with spin–orbit coupling, since the run with it ended with other moments than the run without, which may or may not be the coupling's doing. Those runs have no gap, with the coupling or without it."]}, "run_times": {"relaxation_and_ground_state": ["The learned potential PET-MAD, first guess at the structure, which DFT may not use (16 atoms): 13 s on 4 vCPUs (AMD EPYC).", "r²SCAN single point, 3 runs (16 atoms): from 9 s (243 k-points, light settings) to 19 s (32 k-points, spin-polarised) on 4 vCPUs, summing to 43 s.", "r²SCAN single point, 17 runs: from 7 s (16 atoms, 256 k-points, spin-polarised, light settings) to 7.3 min (64 atoms, 288 k-points, spin-polarised) on 16 vCPUs, summing to 18 min.", "r²SCAN relaxation, 3 runs: from 27 s (16 atoms, 196 k-points, 5 steps) to 3.9 min (64 atoms, 40 k-points, spin-polarised, 4 steps) on 16 vCPUs (Intel Xeon), summing to 4.8 min.", "r²SCAN single point with band energies (16 atoms, 1,152 k-points, bands at 111 k-points, spin-polarised): 1.7 min on 16 vCPUs (Intel Xeon).", "r²SCAN single point with density of states (16 atoms, 98 k-points, 784-point k-mesh for the density of states, spin-polarised): 27 s on 16 vCPUs (Intel Xeon).", "r²SCAN+SOC single point with density of states, 2 runs (16 atoms, 98 k-points, 784-point k-mesh for the density of states): 64 s to 4.3 min each on 16 vCPUs.", "r²SCAN+SOC single point with density of states (16 atoms, 98 k-points, 784-point k-mesh for the density of states): 25 min on 16 vCPUs (Intel Xeon).", "Together these used 15 vCPU-hours."]}}